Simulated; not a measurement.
{"formula": "Mg2Pt5ZnB2", "space_group": "P4/mbm", "property": "Bader charges", "method": {"name": "r²SCAN, with Bader's analysis of the density", "program": "our DFT code", "known_error": "In our tests on over 100 crystals, our DFT code's and VASP's mean charges of an element differed by 0.01 e in the median, and by about 0.3 e at most, in perchlorates, where our DFT code's match a calculation with all the electrons."}, "notes": ["A Bader charge is not an oxidation state: in a salt it's usually smaller, and in an alloy it also counts how the atoms share the space.", "Our own script averages the atoms' charges, and gives any maximum of the density on a bond between two like atoms of a non-metal or metalloid to those atoms.", "Electrons between the atoms, as in an electride, count as an atom's unless the density has a maximum there.", "The values leave out spin–orbit coupling."], "values": {"mean_charges_e": {"Mg": 1.67, "Pt": -0.85, "Zn": 0.53, "B": 0.2}, "mean_basin_volumes_Å3": {"Mg": 5.3, "Pt": 20.0, "Zn": 10.6, "B": 7.1}}, "structure": {"cell": {"a": 9.214, "c": 3.189}, "sites": [["Mg", "4g", 0.1746, 0.6746, 0], ["Pt", "2c", 0, 0.5, 0.5], ["Pt", "8j", 0.0739, 0.2133, 0.5], ["Zn", "2a", 0, 0, 0], ["B", "4g", 0.3729, 0.8729, 0]], "relaxed_in": "r²SCAN", "starting_structure": "a calculated one from the Alexandria database"}, "ground_state": {"method": "r²SCAN", "program": "our DFT code", "energy_above_hull_meV_per_atom": 32, "magnetic_order": "none"}, "run_times": {"this_property": ["Our DFT code, r²SCAN single point with Bader charges (20 atoms, 324 k-points): 31 s on 16 vCPUs (Intel Xeon)."]}}